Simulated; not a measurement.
{"formula": "RaHgF4", "space_group": "C2/c", "property": "electric field gradients and quadrupole couplings", "method": {"name": "r²SCAN", "program": "dft", "known_error": "These runs use's own PAW data, which differ from the ground state's."}, "notes": ["The gradients are for atoms at rest. Vzz is the tensor's principal value of largest size. A coupling is the size of eQVzz/h, for the isotope's tabulated quadrupole moment Q (Stone, IAEA, INDC(NDS)-0833, 2021). A site's number counts its element's sites in the structure's order.", "Spin–orbit coupling is left out, which can move the gradients at and beside Hg. In our tests it moved some heavy elements' by next to nothing, and Bi's in Bi₂Se₃ by over half.", "We haven't compared a gradient at Ra and Hg with measurement, so the known error doesn't cover it.", "The remaining notes are on the crystal's structure and ground state.", "Nearly all the compounds of Ra from which the hull is built are copies of like elements' compounds, so a missing competing phase is likelier than usual.", "The gap of a halide in r²SCAN is typically 25 to 35% too narrow, by our tests.", "With spin–orbit coupling a gap in r²SCAN is usually too narrow, so it needn't be nearer the real one than the gap without."], "caution": "The crystal's structure or ground state is in some doubt; see the notes after the results.", "structure": {"cell": {"a": 12.828, "b": 6.213, "c": 6.31, "beta": 114.18}, "sites": [["Ra", "4e", 0, 0.2289, 0.25], ["Hg", "4c", 0.25, 0.25, 0], ["F", "8f", 0.1088, 0.4211, -0.0004], ["F", "8f", 0.1473, 0.0336, 0.6481]], "relaxed_in": "r²SCAN", "starting_structure": "a guess, made by putting other elements into another crystal's structure, with its cell estimated from like compounds, by learned potentials and a fit to DFT's volumes"}, "values": {"sites": {"Ra": {"Vzz_1e21_V_per_m2": 3.66, "asymmetry": 0.36}, "Hg": {"Vzz_1e21_V_per_m2": -32.1, "asymmetry": 0.76, "Vzz_axis": "towards a neighbouring F", "isotope": "201Hg", "quadrupole_coupling_size_MHz": 300, "highest_NQR_line_MHz": 164}, "F1": {"Vzz_1e21_V_per_m2": 11.9, "asymmetry": 0.09}, "F2": {"Vzz_1e21_V_per_m2": 3.84, "asymmetry": 0.65}}}, "ground_state": {"method": "r²SCAN", "program": "dft", "energy_above_hull_meV_per_atom": 24, "magnetic_order": "none"}, "notes_on_the_results": {"notes": ["The remaining notes are on the crystal's structure and ground state.", "The crystal's relaxation moved far from the starting structure.", "Another structure of this formula, one built by analogy with a form of BaZnF₄, in space group Cmc2_1, lies 16 meV per atom below the crystal."]}, "run_times": {"this_property": ["r²SCAN single point with electric field gradients (12 atoms, 180 k-points): 14 s on 4 vCPUs (Intel Xeon)."]}}